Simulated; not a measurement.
{"formula": "LaMoO4F", "space_group": "P2_1/c", "property": "electric field gradients and quadrupole couplings", "method": {"name": "r²SCAN", "program": "dft", "known_error": "In our tests on 74 crystals, 83 quadrupole couplings of various elements lay typically 10% from the measured ones, and within 25% four times in five, though small ones can be far off."}, "notes": ["The gradients are for atoms at rest. Vzz is the tensor's principal value of largest size. A coupling is the size of eQVzz/h, for the isotope's tabulated quadrupole moment Q (Stone, IAEA, INDC(NDS)-0833, 2021). A site's number counts its element's sites in the structure's order.", "The remaining notes are on the crystal's structure and ground state.", "In a wide-gap oxide of Ti, V, Nb, Ta, Mo or W, the gap in r²SCAN is typically 0 to 15% below the measured edge of absorption, by our tests."], "caution": "Some of these results are doubtful; see the notes after them.", "structure": {"cell": {"a": 5.408, "b": 12.803, "c": 6.997, "beta": 112.05}, "sites": [["La", "4e", 0.137, 0.0567, 0.2985], ["Mo", "4e", 0.4235, 0.141, 0.8697], ["O", "4e", 0.2014, 0.0677, 0.9571], ["O", "4e", 0.2762, 0.6525, 0.4218], ["O", "4e", 0.3085, 0.2325, 0.29], ["O", "4e", 0.4874, 0.0692, 0.6716], ["F", "4e", 0.0549, 0.598, 0.9619]], "relaxed_in": "r²SCAN", "starting_structure": "a guess, made by putting other elements into another crystal's structure, and relaxing or resizing it with learned potentials"}, "values": {"sites": {"La": {"Vzz_1e21_V_per_m2": 9.15, "asymmetry": 0.96, "Vzz_axis": "at 77° to its shortest bond (to F)", "isotope": "139La", "quadrupole_coupling_size_MHz": 45.6, "highest_NQR_line_MHz": 8.79}, "Mo": {"Vzz_1e21_V_per_m2": 4.3, "asymmetry": 0.96, "isotope": "95Mo", "quadrupole_coupling_size_MHz": 2.29, "highest_NQR_line_MHz": 0.61}, "O1": {"Vzz_1e21_V_per_m2": 3.12, "asymmetry": 0.59, "isotope": "17O", "quadrupole_coupling_size_MHz": 1.93, "highest_NQR_line_MHz": 0.546}, "O2": {"Vzz_1e21_V_per_m2": -2.04, "asymmetry": 0.75, "isotope": "17O", "quadrupole_coupling_size_MHz": 1.26, "highest_NQR_line_MHz": 0.349}, "O3": {"Vzz_1e21_V_per_m2": -2.36, "asymmetry": 1.0, "isotope": "17O", "quadrupole_coupling_size_MHz": 1.46, "highest_NQR_line_MHz": 0.387}, "O4": {"Vzz_1e21_V_per_m2": 2.98, "asymmetry": 0.12, "isotope": "17O", "quadrupole_coupling_size_MHz": 1.84, "highest_NQR_line_MHz": 0.551}, "F": {"Vzz_1e21_V_per_m2": 1.69, "asymmetry": 0.91}}}, "ground_state": {"method": "r²SCAN", "program": "dft", "energy_above_hull_meV_per_atom": 9, "magnetic_order": "none"}, "notes_on_the_results": {"notes": ["Where the asymmetry is near 1, Vzz's sign and axis say little."]}, "run_times": {"this_property": ["r²SCAN single point with electric field gradients (28 atoms, 96 k-points): 15 s on 16 vCPUs (AMD EPYC)."]}}